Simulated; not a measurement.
{"formula": "Cr4Mn2Zn3C3", "space_group": "C2/c", "property": "orbital make-up of the electronic states", "method": {"name": "r²SCAN, with Löwdin's projections of the states", "program": "our DFT code", "known_error": "In our tests on 61 crystals, our DFT code and VASP agreed within 0.05 eV on a centre and 1 point on a share nine times in ten, but another choice of orbitals often changes a share by 10 to 60% of itself, and typically moves a centre by 0.1 eV, or by 0.3 for an early metal's d and 0.7 for a metal's p."}, "notes": ["Our DFT code projects the states on free atoms' orbitals, made orthogonal by Löwdin's method, and our own script averages over energy, so counts and shares are approximate.", "A shell's centre is the mean energy of the middle 80% of its filled states, over all its element's atoms, and its marks are the means around their 10% and 90% points. Its count includes its share of the bonds, so a formally empty shell has one too.", "In our tests against measurement (in arXiv:1505.05245 and arXiv:2007.11150), r²SCAN put the d states of Zn and Cd 1.6 to 3.2 eV too high.", "Energies are from the Fermi level, and states are counted down to −12 eV, or −17 for Cr 3d, Zn 3d and C 2p. A shell may have gaps between its marks, so its centre is a mean and needn't be a level. Weight in a distant band can pull a mark far out, and the centre too.", "Densities of states are of both spins, and are converged to about 5%, except beside narrow peaks and in dips. Those at the Fermi level are averaged over about 0.1 eV, so beside a steep edge they take in its tail.", "The rest of the states lies in shells that aren't named, such as most elements' outer s, or in no orbital, as between the atoms. Most metals' empty p shells aren't projected on, so their neighbours' counts and shares take in part of that weight.", "The remaining notes are on the crystal's structure and ground state.", "r²SCAN puts the magnetic metals Cr, Fe and Co too low in energy beside many of their compounds, so one that has been made can seem unstable, most of all where that element is among its competing phases.", "A non-collinear magnetic order, of which none was calculated, may be lower.", "r²SCAN can give a metal moments that are too large, or that the real one lacks, and can choose the wrong order."], "caution": "The crystal's structure or ground state is in some doubt; see the notes after the results.", "values": {"filled_shells": {"Cr 3d": {"electrons_per_atom": 5.1, "centre_eV": -2.31, "lower_mark_eV": -6.1, "upper_mark_eV": -0.4}, "Mn 3d": {"electrons_per_atom": 5.6, "centre_eV": -2.77, "lower_mark_eV": -5.4, "upper_mark_eV": -0.8}, "Zn 3d": {"electrons_per_atom": 10.0, "centre_eV": -7.06, "lower_mark_eV": -7.4, "upper_mark_eV": -6.7}, "C 2p": {"electrons_per_atom": 3.4, "centre_eV": -4.55, "lower_mark_eV": -6.4, "upper_mark_eV": -1.9}}, "states_at_the_fermi_level_per_eV_per_atom": 0.45, "mean_states_per_eV_per_atom_in_ranges_from_the_fermi_level": {"−1.5 to 0 eV": 0.75, "−0.3 to 0 eV": 0.59, "0 to 0.3 eV": 0.35, "0 to 1.5 eV": 0.5}, "shares_at_the_fermi_level_percent": {"Cr 3d": 64, "Mn 3d": 12, "C 2p": 7, "Zn 3d": 1, "the rest": 16}, "states_at_the_fermi_level_per_eV_per_atom_of_its_element": {"Cr 3d": 0.87, "Mn 3d": 0.33, "Zn 3d": 0.012, "C 2p": 0.13}}, "structure": {"cell": {"a": 8.697, "b": 5.006, "c": 13.242, "beta": 102.68}, "sites": [["Cr", "8f", 0.1107, 0.0858, 0.0818], ["Cr", "8f", 0.2239, 0.0826, 0.4182], ["Mn", "8f", 0.0528, 0.4178, 0.9123], ["Zn", "4e", 0, 0.92, 0.25], ["Zn", "8f", 0.1687, 0.4151, 0.2505], ["C", "4c", 0.25, 0.25, 0], ["C", "8f", 0.0832, 0.2502, 0.4999]], "relaxed_in": "r²SCAN", "starting_structure": "a calculated one from the Open Quantum Materials Database"}, "ground_state": {"method": "r²SCAN", "program": "our DFT code", "energy_above_hull_meV_per_atom": 50, "magnetic_order": "ferrimagnetic"}, "notes_on_the_results": {"notes": ["Within 1.5 eV of the Fermi level the density of states, per eV and atom and averaged over about 0.1 eV, is highest (0.98) at the lower end of that range. Within 1.5 eV of the Fermi level it is lowest (0.22) at +0.35 eV.", "The remaining notes are on the crystal's structure and ground state.", "In its magnetic order, a distortion shifts atoms by up to 0.04 Å, which is averaged out in the structure that is given."]}, "run_times": {"this_property": ["Our DFT code, r²SCAN single point with density of states (24 atoms, 9×9×9 k-mesh, 16×16×16 k-mesh for the density of states, spin-polarised): 61 min on 16 vCPUs (Intel Xeon)."]}}